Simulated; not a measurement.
{"material": "Rh(001) on CuAlO₂(01−12) (delafossite structure)", "family": "metal films on oxides and halides", "design": {"metal": "Rh(001)", "substrate": "CuAlO2(01-12)"}, "interface": "Rh(001) on CuAlO₂(01−12) (delafossite structure)", "metal_structure": "fcc", "model": "A clean film on a clean face, at 0 K. It is strained to a common cell with at least six of its atoms to a layer, and never to a smaller one or a multiple of that, even where the two lattices match, so it usually meets the face at many different sites. The work of adhesion is the work to part them, or twice the metal's surface energy if that is less. The contact angle follows from it by the Young–Dupré equation.", "method": "r²SCAN+rVV10 with PAW at 450 eV, in the DFT code. The learned potential PET-MAD searched for the face's reconstruction and the film's placing, and DFT relaxed the lowest that it found, with the ceramic's lower half held and the film's outer layers rigid. There is no dipole correction. Each material's crystal and surface energy, and an insulator's band edges, were calculated once beforehand, and aren't among this design's timed runs.", "check_against_measurements": {"summary": "The work of adhesion was compared with published wetting, mostly read at second hand (Harding 1970, Ogino 1973, Li 1992, Gladkikh 2015, and others). Nearly all is of liquid drops, whose works were divided by 0.78, the median ratio of the liquids' measured tensions to the calculated surface energies. On 46 pairs, changes were 0.73 J/m² off, against 0.84 for predicting none, but changes of substrate alone were no better than predicting none, and Fe, Co and Ni on silica came out about 1 J/m² too low. So the least change is supported only for a change of metal. A single contact angle, fitted to all pairs, does better, at 0.60. Pairs that reacted in the laboratory were left out, though some are allowed here, such as Ti on MgO. The angle was not scored, and the height and the barrier are unchecked. Three pairs that were found later, on Y₂O₃ and BaTiO₃, were missed by 0.4 to 0.6 J/m², and leave those figures nearly as they are. Only 16 of the listed crystals were compared, so the rest are unchecked, as are films of Sb, Bi and compounds.", "properties": {"work of adhesion": {"bar": "missed, with an error in a change of 0.73 J/m² where at most 0.45 was allowed, and 73% of signs right where 80% were needed", "least_change_taken_as_resolved": "0.8 J/m²"}}, "failed": {"a work of adhesion's change between two substrates": "an error in a change of 0.68 J/m², against a bar of 0.45 and 0.60 for predicting no change"}}, "work_of_adhesion_J_per_m2": 1.66, "work_to_part_J_per_m2": 1.66, "work_to_part_before_sides_relax_J_per_m2": 2.53, "work_to_part_by_PET_MAD_J_per_m2": 1.08, "given_back_as_sides_relax_J_per_m2": {"film": 0.06, "ceramic": 0.81}, "contact_angle_degrees": 117, "metal_surface_energy_J_per_m2": 3.08, "ceramic_surface_energy_mean_of_both_faces_J_per_m2": 1.3, "first_layer_above_highest_ceramic_atom_angstrom": 1.76, "first_layer_to_nearest_ceramic_atom": {"Rh–O": {"least_angstrom": 2.1, "mean_angstrom": 2.79, "film_atoms": 9, "film_atoms_near_the_least": 3, "near_means_within_angstrom": 0.35}, "Rh–Al": {"least_angstrom": 2.74, "mean_angstrom": 3.19, "film_atoms": 9, "film_atoms_near_the_least": 6, "near_means_within_angstrom": 0.35}, "Rh–Cu": {"least_angstrom": 2.54, "mean_angstrom": 2.78, "film_atoms": 9, "film_atoms_near_the_least": 7, "near_means_within_angstrom": 0.35}}, "in_the_top_angstrom_of_a_cell_of_the_bare_face": "2 O, 1 Cu and 1 Al", "area_angstrom2": 66.6, "film_principal_strains": [0.0334, -0.002], "angle_as_laid_between_film_shortest_in_plane_bond_and_face_shortest_repeat_degrees": 46.0, "k_mesh": [3, 3, 1], "electron_barrier_with_HSE06_edges_eV": 2.09, "ceramic_HSE06_gap_on_its_mesh_eV": 3.52, "barrier_range_over_the_middle_atoms_eV": 0.46, "barrier_definition": "The bulk's HSE06 conduction edge, lined up on the electrostatic potential at the slab's middle atoms, less the slab's r²SCAN+rVV10 Fermi level. The range is the span of those atoms' line-ups. That span is between single sites of a thin, relaxed slab, and isn't the mean's error. In 173 test designs the innermost atoms alone moved the mean by at most about 0.25 eV.", "bulk_HSE06_and_r2SCAN_edges_seconds_on_16_CPUs": 15, "crystals": ["CuAlO₂ is indexed in R-3m, with a = 2.836 Å, c = 16.919 Å, as DFT relaxed it. It started from the Materials Project's entry mp-3748, which PET-MAD relaxed first."], "structure_relaxed_by_PET_MAD": {"cell_angstrom": [[5.671, 5.872, 0.0], [-5.671, 5.872, 0.0], [0.0, 0.0, 26.778]], "elements": ["O", "O", "O", "O", "Al", "Al", "Al", "Al", "Cu", "Cu", "Cu", "Cu", "O", "O", "O", "O", "O", "O", "O", "O", "Al", "Al", "Al", "Al", "Cu", "Cu", "Cu", "Cu", "O", "O", "O", "O", "O", "O", "O", "O", "Cu", "Cu", "Cu", "Cu", "Al", "Al", "Al", "Al", "O", "O", "O", "O", "O", "O", "O", "O", "Al", "Al", "Al", "Al", "Cu", "Cu", "Cu", "Cu", "O", "O", "O", "O", "Rh", "Rh", "Rh", "Rh", "Rh", "Rh", "Rh", "Rh", "Rh", "Rh", "Rh", "Rh", "Rh", "Rh", "Rh", "Rh", "Rh", "Rh", "Rh", "Rh", "Rh", "Rh", "Rh", "Rh", "Rh", "Rh", "Rh", "Rh", "Rh", "Rh", "Rh", "Rh", "Rh", "Rh", "Rh", "Rh"], "positions_angstrom": [[2.835, 3.139, 5.5], [-0.001, 3.139, 5.5], [-0.001, 9.011, 5.5], [-2.836, 3.139, 5.5], [-1.418, 9.975, 6.074], [1.417, 4.103, 6.074], [1.417, 9.975, 6.074], [-1.418, 4.103, 6.074], [-2.836, 7.232, 6.016], [-0.0, 1.36, 6.016], [-0.0, 7.232, 6.016], [2.835, 7.232, 6.016], [2.835, 5.404, 6.424], [-0.0, 5.404, 6.424], [-0.0, 11.276, 6.424], [-2.836, 5.404, 6.424], [-1.418, 9.716, 7.895], [1.418, 3.844, 7.895], [1.418, 9.716, 7.895], [-1.418, 3.844, 7.895], [2.835, 5.018, 8.34], [-0.0, 5.018, 8.34], [-0.0, 10.89, 8.34], [-2.836, 5.018, 8.34], [-1.418, 7.926, 8.383], [1.418, 2.053, 8.383], [1.418, 7.926, 8.383], [-1.418, 2.053, 8.383], [-1.418, 6.143, 8.871], [-4.253, 6.143, 8.871], [1.418, 6.143, 8.871], [4.253, 6.143, 8.871], [2.836, 4.559, 10.232], [0.009, 4.545, 10.221], [-0.011, 10.42, 10.226], [-2.837, 4.535, 10.21], [-2.833, 8.638, 10.701], [0.027, 2.758, 10.685], [-0.024, 8.634, 10.698], [2.833, 8.624, 10.661], [4.25, 5.705, 10.747], [1.419, 5.699, 10.745], [-4.259, 5.664, 10.736], [-1.415, 5.663, 10.733], [-2.838, 6.84, 11.172], [0.005, 0.988, 11.22], [-0.004, 6.855, 11.21], [2.832, 6.875, 11.245], [4.251, 5.322, 12.64], [1.416, 5.317, 12.641], [-4.25, 5.277, 12.617], [-1.422, 5.272, 12.61], [-2.832, 6.472, 13.006], [0.028, 0.64, 13.086], [-0.03, 6.512, 13.072], [2.83, 6.566, 13.121], [-1.474, 9.409, 13.168], [1.487, 3.545, 13.219], [1.063, 9.646, 13.866], [-1.136, 3.767, 13.87], [-1.467, 7.595, 13.494], [1.476, 1.72, 13.537], [1.361, 7.636, 13.558], [-1.374, 1.766, 13.552], [4.69, 11.554, 15.692], [6.548, 9.7, 15.728], [2.76, 13.555, 15.619], [2.777, 9.703, 15.78], [4.62, 7.656, 15.635], [0.849, 11.548, 15.701], [6.6, 13.542, 15.633], [8.441, 11.568, 15.725], [4.657, 15.575, 15.718], [4.629, 13.558, 17.424], [6.544, 11.623, 17.526], [8.44, 9.626, 17.542], [2.769, 11.612, 17.544], [4.674, 9.627, 17.54], [6.57, 7.685, 17.445], [0.863, 9.616, 17.538], [2.771, 7.686, 17.533], [4.661, 5.745, 17.526], [4.659, 11.604, 19.384], [6.55, 9.646, 19.384], [2.769, 13.561, 19.384], [2.769, 9.646, 19.384], [4.659, 7.689, 19.384], [0.879, 11.604, 19.384], [6.55, 13.561, 19.384], [8.44, 11.604, 19.384], [4.659, 15.518, 19.384], [4.659, 13.561, 21.278], [6.55, 11.604, 21.278], [8.44, 9.646, 21.278], [2.769, 11.604, 21.278], [4.659, 9.646, 21.278], [6.55, 7.689, 21.278], [0.879, 9.646, 21.278], [2.769, 7.689, 21.278], [4.659, 5.731, 21.278]]}, "structure_relaxed_by_DFT": {"cell_angstrom": [[5.671, 5.872, 0.0], [-5.671, 5.872, 0.0], [0.0, 0.0, 26.778]], "elements": ["O", "O", "O", "O", "Al", "Al", "Al", "Al", "Cu", "Cu", "Cu", "Cu", "O", "O", "O", "O", "O", "O", "O", "O", "Al", "Al", "Al", "Al", "Cu", "Cu", "Cu", "Cu", "O", "O", "O", "O", "O", "O", "O", "O", "Cu", "Cu", "Cu", "Cu", "Al", "Al", "Al", "Al", "O", "O", "O", "O", "O", "O", "O", "O", "Al", "Al", "Al", "Al", "Cu", "Cu", "Cu", "Cu", "O", "O", "O", "O", "Rh", "Rh", "Rh", "Rh", "Rh", "Rh", "Rh", "Rh", "Rh", "Rh", "Rh", "Rh", "Rh", "Rh", "Rh", "Rh", "Rh", "Rh", "Rh", "Rh", "Rh", "Rh", "Rh", "Rh", "Rh", "Rh", "Rh", "Rh", "Rh", "Rh", "Rh", "Rh", "Rh", "Rh", "Rh", "Rh"], "positions_angstrom": [[2.835, 3.139, 5.5], [-0.001, 3.139, 5.5], [-0.001, 9.011, 5.5], [-2.836, 3.139, 5.5], [-1.418, 9.975, 6.074], [1.417, 4.103, 6.074], [1.417, 9.975, 6.074], [-1.418, 4.103, 6.074], [-2.836, 7.232, 6.016], [-0.0, 1.36, 6.016], [-0.0, 7.232, 6.016], [2.835, 7.232, 6.016], [2.835, 5.404, 6.424], [-0.0, 5.404, 6.424], [-0.0, 11.276, 6.424], [-2.836, 5.404, 6.424], [-1.418, 9.716, 7.895], [1.418, 3.844, 7.895], [1.418, 9.716, 7.895], [-1.418, 3.844, 7.895], [2.835, 5.018, 8.34], [-0.0, 5.018, 8.34], [-0.0, 10.89, 8.34], [-2.836, 5.018, 8.34], [-1.418, 7.926, 8.383], [1.418, 2.053, 8.383], [1.418, 7.926, 8.383], [-1.418, 2.053, 8.383], [-1.418, 6.143, 8.871], [-4.253, 6.143, 8.871], [1.418, 6.143, 8.871], [4.253, 6.143, 8.871], [2.834, 4.554, 10.225], [0.01, 4.539, 10.213], [-0.014, 10.414, 10.214], [-2.838, 4.527, 10.2], [-2.84, 8.634, 10.696], [0.026, 2.751, 10.675], [-0.03, 8.624, 10.669], [2.832, 8.613, 10.636], [4.248, 5.701, 10.738], [1.418, 5.698, 10.735], [-4.263, 5.655, 10.722], [-1.415, 5.653, 10.719], [-2.841, 6.832, 11.155], [0.007, 0.982, 11.206], [-0.013, 6.852, 11.196], [2.83, 6.87, 11.226], [4.246, 5.307, 12.617], [1.411, 5.307, 12.618], [-4.255, 5.268, 12.594], [-1.424, 5.264, 12.588], [-2.838, 6.445, 12.962], [0.026, 0.627, 13.06], [-0.039, 6.504, 13.044], [2.826, 6.558, 13.096], [-1.48, 9.383, 13.107], [1.464, 3.515, 13.128], [1.053, 9.644, 13.863], [-1.127, 3.77, 13.868], [-1.494, 7.579, 13.492], [1.49, 1.707, 13.522], [1.35, 7.636, 13.502], [-1.372, 1.764, 13.495], [4.712, 11.568, 15.643], [6.569, 9.717, 15.637], [2.769, 13.539, 15.514], [2.781, 9.696, 15.728], [4.629, 7.687, 15.569], [0.836, 11.566, 15.647], [6.604, 13.557, 15.569], [8.454, 11.608, 15.706], [4.661, 15.584, 15.63], [4.63, 13.569, 17.369], [6.549, 11.626, 17.469], [8.449, 9.62, 17.474], [2.777, 11.622, 17.478], [4.684, 9.619, 17.468], [6.592, 7.696, 17.377], [0.871, 9.613, 17.469], [2.78, 7.692, 17.474], [4.675, 5.748, 17.468], [4.667, 11.606, 19.316], [6.558, 9.648, 19.316], [2.777, 13.563, 19.316], [2.777, 9.648, 19.316], [4.667, 7.691, 19.316], [0.887, 11.606, 19.316], [6.558, 13.563, 19.316], [8.448, 11.606, 19.316], [4.667, 15.52, 19.316], [4.667, 13.563, 21.21], [6.558, 11.606, 21.21], [8.448, 9.648, 21.21], [2.777, 11.606, 21.21], [4.667, 9.648, 21.21], [6.558, 7.691, 21.21], [0.887, 9.648, 21.21], [2.777, 7.691, 21.21], [4.667, 5.733, 21.21]]}, "notes_on_the_results": {"warnings": ["The ceramic's top, from which the height is taken, is at its highest Cu, and 0.30 Å above the bare face's. Of the atoms in its outer 1 Å, 2 of 4 Cu have risen by 0.81 Å. The rest have kept their heights within 0.1 Å."]}, "run_times": ["search of a film's placings with PET-MAD (100 atoms): 62 s on 16 vCPUs (AMD EPYC).", "r²SCAN+rVV10 relaxation of a slab, 5 runs (36 to 100 atoms): 23 to 263 s each on 16 vCPUs (AMD EPYC, Intel Xeon).", "r²SCAN+rVV10 levels of a slab (100 atoms): 71 s on 16 vCPUs (AMD EPYC)."]}